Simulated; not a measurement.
{"formula": "YMoGe", "space_group": "Pnma", "property": "Bader charges", "method": {"name": "r²SCAN, with Bader's analysis of the density", "program": "our DFT code", "known_error": "In our tests on over 100 crystals, our DFT code's and VASP's mean charges of an element differed by 0.01 e in the median, and by about 0.3 e at most, in perchlorates, where our DFT code's match a calculation with all the electrons."}, "notes": ["A Bader charge is not an oxidation state: in a salt it's usually smaller, and in an alloy it also counts how the atoms share the space.", "Our own script averages the atoms' charges, and gives any maximum of the density on a bond between two like atoms of a non-metal or metalloid to those atoms.", "Electrons between the atoms, as in an electride, count as an atom's unless the density has a maximum there."], "structure": {"cell": {"a": 7.255, "b": 3.827, "c": 8.56}, "sites": [["Y", "4c", 0.0501, 0.25, 0.1646], ["Mo", "4c", 0.1108, 0.25, 0.5455], ["Ge", "4c", 0.2541, 0.25, 0.8584]], "relaxed_in": "r²SCAN", "starting_structure": "a calculated one from the Alexandria database"}, "values": {"mean_charges_e": {"Y": 1.57, "Mo": -0.14, "Ge": -1.44}, "mean_basin_volumes_Å3": {"Y": 15.4, "Mo": 20.6, "Ge": 23.4}}, "ground_state": {"method": "r²SCAN", "program": "our DFT code", "energy_above_hull_meV_per_atom": 96, "magnetic_order": "none"}, "run_times": {"this_property": ["Our DFT code, r²SCAN single point with Bader charges (12 atoms, 360 k-points): 64 s on 4 vCPUs (Intel Xeon)."]}}